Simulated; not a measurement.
{"formula": "Zr3Ru", "space_group": "P4/mmm", "property": "Mössbauer parameters", "of": {"nucleus": "99Ru"}, "method": {"name": "r²SCAN", "program": "dft", "known_error": "In our tests its isomer shifts missed 11 measured ones by 0.06 mm/s on average, of a range of 1.9."}, "notes": ["The parameters are for atoms at rest. Velocities are for the γ ray of 89.4 keV. The coupling is eQVzz, for the excited level's tabulated quadrupole moment Q of +231 mb (Stone, IAEA, INDC(NDS)-0833, 2021).", "The isomer shift is against Ru metal, from the density at the nucleus by a straight line that is fitted to the measured shifts of 11 sites. Four of those are complex ions, which we calculated in salts of our own choice. We haven't compared this nucleus's calculated couplings with measured ones."], "values": {"sites": {"Ru": {"isomer_shift_mm_per_s": -0.04, "quadrupole_coupling_mm_per_s": -0.09, "Vzz_1e21_V_per_m2": -1.15, "asymmetry": 0, "Vzz_axis": "along c"}}}, "structure": {"cell": {"a": 3.281, "c": 7.477}, "sites": [["Zr", "1a", 0, 0, 0], ["Zr", "2h", 0.5, 0.5, 0.2846], ["Ru", "1b", 0, 0, 0.5]], "relaxed_in": "r²SCAN", "starting_structure": "a calculated one from the Alexandria database"}, "ground_state": {"method": "r²SCAN", "program": "dft", "energy_above_hull_meV_per_atom": 43, "magnetic_order": "none"}, "notes_on_the_results": {"notes": ["By Löwdin's projections, Ru's d orbitals hold 7.43 electrons, and dxy + dx²−y² − (dxz + dyz)/2 − dz² is −0.01, with z along the axis of Vzz. These counts move charge from anions to cations, so they compare only between sites with like neighbours, and to about 0.03 electron. A positive imbalance makes Vzz more positive, but uneven p orbitals, which aren't counted, often outweigh it."]}, "run_times": {"this_property": ["r²SCAN single point with electric field gradients (4 atoms, 12,500 k-points): 8 s on 16 vCPUs (AMD EPYC).", "r²SCAN single point with electric field gradients (4 atoms, 5,054 k-points): 30 s on 4 vCPUs (Intel Xeon).", "r²SCAN single point (4 atoms, 2,700 k-points): 16 s on 4 vCPUs (Intel Xeon).", "Together these used 5.2 vCPU-minutes."]}}